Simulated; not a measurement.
{"formula": "TlBiS2", "space_group": "R-3m", "property": "an insulator's quasiparticle gap, as photoemission measures it", "method": {"name": "G₀W₀, starting from the crystal as relaxed in r²SCAN+rVV10", "program": "dft", "settings": {"start": "r²SCAN"}, "as_run": ["G₀W₀ from r²SCAN, by the DFT code, on the structure that r²SCAN+rVV10 relaxed in the DFT code, with the screening's full dependence on frequency and without spin–orbit coupling or phonons."], "by_quantity": ["band gap, least direct gap: G₀W₀ from r²SCAN"], "in_general": "One step of many-body perturbation theory corrects a starting functional's band edges for screened exchange and correlation. Excitons, phonons and spin–orbit coupling, which usually lower absorption edges, are left out. Started from r²SCAN it averaged 0.1 eV above 24 simple solids' measured gaps, and started from HSE06 0.3, scattering by 0.2. From r²SCAN, shallow filled d levels left gaps too narrow, by 1.4 eV in CuCl and 0.5 in ZnO, probably partly because our basis is incomplete. The DFT code calculates the quasiparticle levels. Our own scripts extrapolate them in plane waves and k-points, interpolate the corrections onto the crystal's denser bands, and for heavy atoms may estimate spin–orbit coupling from its effect in r²SCAN."}, "notes": ["G₀W₀ from r²SCAN, by the DFT code, on the structure that r²SCAN+rVV10 relaxed in the DFT code, with the screening's full dependence on frequency and without spin–orbit coupling or phonons."], "structure": {"cell": {"a": 4.095, "c": 22.098}, "sites": [["Tl", "3a", 0, 0, 0], ["Bi", "3b", 0, 0, 0.5], ["S", "6c", 0, 0, 0.2376]], "relaxed_in": "r²SCAN+rVV10", "starting_structure": "a measured one from the Crystallography Open Database"}, "values": {"band_gap_by_G₀W₀_from_r²SCAN_in_eV": 0.93, "least_direct_gap_by_G₀W₀_from_r²SCAN_in_eV": 0.93, "excess_of_the_least_direct_gap_over_the_band_gap_by_G₀W₀_from_r²SCAN_in_eV": 0}, "notes_on_the_results": {"notes": ["Band gap by G₀W₀: 0.93 eV, direct, at Γ.", "In r²SCAN without rVV10, G₀W₀'s two edge states lie 0.64 eV apart. With bare exact exchange in place of r²SCAN's exchange and correlation they would lie 4.8 eV apart, so screening takes back 3.8 eV. The quasiparticles' weights Z are 0.76 at the top and 0.79 at the bottom.", "Convergence: 196 k-points, with the screening and the empty bands cut off at 100 eV, give an unconverged 0.77 eV. Extrapolating the mesh, from 100 and 196 points, changes that by +0.01 eV. Extrapolating the basis, by runs with harder PAW files and cutoffs of up to 400 eV on a coarser mesh, and by a remainder that is fitted to higher cutoffs in small cells, changes it by +0.16 eV. The numerical error is about ±0.06 eV, mostly from the basis.", "Spin–orbit coupling narrows r²SCAN's gap by 0.54 eV, and with its effect on each edge G₀W₀ would give about 0.40 eV."], "on_the_method": {"caveats": ["The numerical error is about ±0.06 eV, mostly from the basis."], "uncertainty_of_the_calculation": {"band gap": "0.06 eV"}}}, "run_times": {"this_calculation": ["G₀W₀@r²SCAN quasiparticle energies with their ground state, 5 runs (4 atoms): from 3 s (4 k-points, 263 bands, 100 eV screening cutoff) to 21 s (4 k-points, 1,971 bands, 400 eV screening cutoff) on 4 vCPUs (AMD EPYC), summing to 45 s.", "G₀W₀@r²SCAN quasiparticle energies with their ground state (4 atoms, 196 k-points, 263 bands, 100 eV screening cutoff): 20 s on 16 vCPUs (Intel Xeon).", "r²SCAN+rVV10 single point with band energies (4 atoms, 256 k-points, bands at 38 k-points): 4 s on 4 vCPUs (AMD EPYC).", "r²SCAN single point, 2 runs (4 atoms): 3 s (100 k-points) and 3 s (392 k-points) on 4 vCPUs (AMD EPYC).", "r²SCAN single point with band energies, 3 runs (4 atoms): from 3 s (256 k-points, bands at 14 k-points) to 5 s (256 k-points, bands at 150 k-points) on 4 vCPUs (AMD EPYC), summing to 11 s.", "r²SCAN+SOC single point with band energies (4 atoms, 196 k-points, with a search for the band edges over many further k-points): 6 s on 16 vCPUs (Intel Xeon).", "r²SCAN+SOC single point with band energies (4 atoms, 196 k-points, bands at 7 k-points): 5 s on 4 vCPUs (AMD EPYC).", "Together these used 12 vCPU-minutes."]}}